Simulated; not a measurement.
{"material": "amorphous SiO₂/largely crystalline HfO₂ with an oxide layer of 75% In and 25% Ca", "family": "dipole layers between amorphous silica and largely crystalline hafnia", "design": {"dopant": "Ca", "codopant": "In", "share": 75}, "added_cations_1e14_per_cm2": {"Ca": 1.81, "In": 5.44}, "method": "Learned potentials made this structure. NEP89 quenched the two films, and PET-MAD relaxed them, and then, with every mass set to 25 u, melted the middle of the stack at 5000 K, held it at 3200 K for 4.5 ps, cooled it to 1400 K in 9 ps and then to 100 K, and relaxed it. r²SCAN at 500 eV (PAW, Γ point, dipole correction) then relaxed it for up to 12 steps, towards 0.12 eV/Å. Atoms tagged 0 stayed where the potentials put them, and those tagged 2 moved as one body. The undoped stacks' and crystalline oxides' values were calculated beforehand in the DFT code, with the same PAW files. A threshold shift is the vacuum step of a blank, which is the same stack with a layer of HfO₂, less this stack's.", "check_against_measurements": "This method missed its check: for six elements, differences between mean shifts were 0.32 V off, where 0.25 was allowed and predicting no change gives 0.44. That supports a large change's direction, and not its size. The other quantities are unchecked. No measured shift was compared for Ca. No measured shift was compared for In.", "limits": "There is no silicon channel, gate metal or fixed charge, and the layer was put at the interface by hand. The potentials have no explicit long-range electrostatics. PET-MAD's energies favour large dipoles more than r²SCAN's do, so it probably exaggerates differences between layers. The slab's free faces can set its gap. The melt's height is fixed by an assumed volume for each oxide, which the added thickness mostly repeats.", "note": "This is one small glass. Its step scatters from glass to glass by 0.6 to 1.2 V, depending on the layer, so only the mean of many is a prediction. A state's shares are as the DFT code divides it among the atoms, and another division would give other shares.", "zero_of_the_shifts": "The blank only adds HfO₂ to HfO₂, which should shift nothing, yet its vacuum step lies 0.26 ± 0.05 V from that of the stack with no layer, for an unknown cause. So the zero of these shifts is unsure by about that much, and those from the blank were mostly more negative than the measured ones.", "threshold_shift_of_all_cells_V": {"mean": -0.485, "standard_error": 0.079, "cells": 127, "mean_from_the_stack_with_no_layer": -0.219}, "r2SCAN": {"vacuum_step_hafnia_less_silica_eV": -1.717, "slab_gap_eV": 3.103, "highest_filled_state_shares": {"O": 0.96, "Si": 0.04, "Hf": 0.0, "In": 0.0, "Ca": 0.0}, "lowest_empty_state_shares": {"O": 0.55, "Si": 0.03, "Hf": 0.06, "In": 0.34, "Ca": 0.01}, "threshold_shift_V": 0.147, "largest_force_left_eV_per_angstrom": 0.334, "dopants": {"Ca": {"effective_coordination_number": 5.69, "oxygen_bond_angstrom": 2.381, "share_of_its_oxygens_on_Si": 0.33, "share_of_its_oxygens_on_Hf": 0.75}, "In": {"effective_coordination_number": 4.51, "oxygen_bond_angstrom": 2.112, "share_of_its_oxygens_on_Si": 0.33, "share_of_its_oxygens_on_Hf": 0.75}}, "Si_O_Si_bridges": 44, "oxygens_on_one_Si": 9, "O_O_bonds": 0}, "structure_from_the_learned_potentials": {"cell_angstrom": [10.5, 10.5, 29.0], "elements": "O Si Si O O Si Si O O Si O O O O O O Si Si O O O O O Si O O O O O Si O O Si Si Si O O O O O Si O Si O O Si O Si O O O O O O Si Si Si O Si O Si O O O O O Si Si Si O O O O O O O Hf O O Hf Hf O Hf O Hf O O Hf O O O Hf O O Hf O Hf O O Hf O O O O Hf O O O Hf Hf O O O Hf O Hf O Hf O O O Hf O Hf O Hf O O O Hf O O Hf O O Hf O Hf O O O Hf O O O In O Ca O O In In O O O O O O In In O Ca In", "tags": "0111011010010010000011001111000001011000110100110100011000110100110110001221211212112121121222211112112222122112222121112112211212111221221121221111111111111111111", "positions_angstrom": [[3.617, 1.126, 7.569], [10.424, 1.234, 11.868], [7.14, 2.201, 11.199], [7.91, 1.08, 10.323], [2.63, 7.328, 5.742], [6.873, 7.249, 12.211], [2.788, 1.984, 11.724], [6.095, 4.151, 5.979], [6.593, 6.411, 13.594], [1.507, 3.139, 6.365], [9.418, 0.23, 6.196], [1.837, 8.054, 10.172], [2.141, 4.634, 6.126], [0.182, 6.115, 6.188], [5.843, 2.69, 10.344], [10.441, 2.784, 6.032], [6.279, 2.517, 6.169], [1.749, 6.162, 6.518], [7.219, 9.412, 7.047], [8.988, 1.961, 8.119], [3.848, 1.215, 12.701], [7.825, 3.676, 11.358], [2.459, 2.173, 5.468], [8.832, 9.543, 7.148], [5.552, 6.902, 11.327], [3.977, 8.805, 10.869], [9.995, 7.928, 11.069], [1.501, 9.071, 12.37], [9.32, 8.074, 6.752], [2.61, 7.685, 8.838], [4.846, 8.746, 6.509], [6.202, 2.205, 7.768], [6.778, 5.261, 6.969], [10.382, 8.765, 12.403], [9.443, 6.507, 7.124], [10.439, 1.18, 10.253], [6.812, 1.609, 12.648], [1.699, 2.822, 7.96], [9.465, 6.393, 8.755], [7.808, 2.2, 5.717], [9.162, 4.111, 12.157], [7.143, 8.779, 12.634], [3.26, 8.761, 6.285], [9.988, 5.154, 11.178], [5.09, 1.649, 5.452], [9.194, 1.832, 6.494], [2.882, 1.74, 10.13], [2.66, 8.01, 11.652], [9.324, 9.931, 8.647], [7.935, 6.6, 11.149], [3.969, 6.852, 9.151], [2.619, 8.9, 7.763], [6.53, 4.688, 8.469], [9.745, 10.34, 12.479], [2.552, 5.067, 12.848], [3.077, 2.262, 8.596], [6.088, 8.315, 7.415], [6.265, 6.781, 6.925], [9.392, 6.534, 10.436], [1.452, 1.295, 12.316], [3.602, 1.123, 5.938], [2.869, 3.588, 12.098], [8.343, 5.433, 6.625], [1.749, 6.509, 8.126], [9.819, 2.625, 12.424], [8.808, 4.778, 13.613], [5.746, 3.326, 8.846], [9.16, 0.896, 9.314], [4.937, 7.745, 10.118], [5.972, 8.356, 9.048], [3.092, 10.142, 5.435], [4.138, 3.494, 8.696], [1.77, 0.857, 17.735], [0.435, 7.882, 21.541], [0.483, 9.633, 23.496], [6.511, 9.674, 19.72], [1.849, 9.632, 22.021], [10.119, 2.227, 16.556], [1.039, 8.828, 17.248], [7.098, 2.625, 22.04], [0.891, 7.946, 19.108], [5.687, 0.88, 21.551], [5.512, 1.951, 16.444], [4.762, 0.429, 17.751], [9.69, 4.376, 23.132], [1.874, 4.109, 17.638], [8.542, 9.629, 23.562], [8.738, 2.808, 17.93], [1.818, 2.591, 19.951], [8.209, 4.375, 21.753], [1.566, 0.603, 15.14], [7.098, 6.126, 22.039], [3.285, 9.63, 23.556], [8.544, 6.129, 23.561], [1.849, 2.631, 22.019], [4.886, 2.878, 18.503], [5.462, 7.703, 19.33], [7.146, 1.453, 17.722], [3.525, 8.148, 13.164], [7.101, 9.627, 22.035], [1.467, 9.663, 19.937], [4.619, 5.762, 18.833], [5.728, 2.625, 23.512], [5.682, 4.374, 21.553], [1.848, 6.132, 22.021], [2.964, 7.882, 21.737], [9.67, 4.762, 18.317], [8.213, 7.877, 21.748], [9.688, 7.878, 23.131], [5.922, 4.33, 19.396], [7.242, 4.364, 17.795], [5.684, 7.87, 21.553], [8.543, 2.625, 23.565], [9.69, 0.878, 23.13], [5.729, 6.123, 23.512], [4.128, 7.062, 14.803], [0.433, 4.38, 21.54], [5.786, 1.071, 19.371], [5.853, 0.653, 15.066], [3.811, 9.059, 15.492], [0.485, 2.631, 23.497], [0.02, 0.011, 16.388], [7.015, 2.619, 19.976], [4.431, 4.379, 23.134], [5.728, 9.627, 23.502], [0.805, 4.269, 19.36], [1.536, 6.136, 19.788], [2.966, 0.879, 21.735], [8.727, 6.11, 16.02], [4.431, 7.878, 23.134], [7.032, 6.113, 19.886], [6.75, 7.662, 17.797], [0.628, 0.967, 19.434], [2.962, 4.384, 21.738], [0.484, 6.129, 23.498], [8.255, 6.272, 18.097], [0.437, 0.885, 21.54], [4.433, 0.878, 23.132], [2.724, 6.486, 15.974], [9.848, 2.588, 19.508], [8.215, 0.877, 21.745], [7.11, 5.24, 15.104], [3.286, 2.63, 23.548], [3.286, 6.132, 23.553], [3.716, 8.368, 18.806], [7.405, 10.428, 13.84], [6.51, 3.369, 15.242], [7.685, 9.677, 17.566], [9.499, 7.644, 18.772], [2.364, 6.348, 11.87], [1.82, 2.462, 16.329], [2.973, 10.123, 13.845], [3.8, 2.98, 15.837], [10.047, 7.978, 13.767], [3.919, 5.268, 13.703], [9.651, 0.194, 18.247], [1.251, 4.865, 13.819], [8.776, 10.143, 15.504], [10.265, 6.09, 14.473], [3.684, 5.012, 17.062], [5.442, 5.933, 15.967], [4.993, 3.007, 13.511], [3.111, 9.658, 17.322]]}, "structure_after_r2SCAN": {"cell_angstrom": [10.5, 10.5, 29.0], "elements": "O Si Si O O Si Si O O Si O O O O O O Si Si O O O O O Si O O O O O Si O O Si Si Si O O O O O Si O Si O O Si O Si O O O O O O Si Si Si O Si O Si O O O O O Si Si Si O O O O O O O Hf O O Hf Hf O Hf O Hf O O Hf O O O Hf O O Hf O Hf O O Hf O O O O Hf O O O Hf Hf O O O Hf O Hf O Hf O O O Hf O Hf O Hf O O O Hf O O Hf O O Hf O Hf O O O Hf O O O In O Ca O O In In O O O O O O In In O Ca In", "tags": "0111011010010010000011001111000001011000110100110100011000110100110110001221211212112121121222211112112222122112222121112112211212111221221121221111111111111111111", "positions_angstrom": [[3.617, 1.126, 7.569], [10.612, 1.281, 11.774], [7.258, 2.208, 11.13], [7.966, 1.04, 10.285], [2.63, 7.328, 5.742], [7.013, 7.278, 12.189], [2.975, 1.994, 11.666], [6.095, 4.151, 5.979], [6.752, 6.542, 13.644], [1.507, 3.139, 6.365], [9.418, 0.23, 6.196], [1.9, 8.038, 10.192], [2.141, 4.634, 6.126], [0.182, 6.115, 6.188], [5.914, 2.731, 10.359], [10.441, 2.784, 6.032], [6.279, 2.517, 6.169], [1.749, 6.162, 6.518], [7.219, 9.412, 7.047], [8.988, 1.961, 8.119], [4.144, 1.262, 12.501], [8.013, 3.658, 11.198], [2.459, 2.173, 5.468], [8.832, 9.543, 7.148], [5.685, 6.892, 11.304], [4.044, 8.766, 10.936], [10.03, 8.018, 10.859], [1.57, 9.048, 12.326], [9.32, 8.074, 6.752], [2.61, 7.685, 8.838], [4.846, 8.746, 6.509], [6.202, 2.205, 7.768], [6.778, 5.261, 6.969], [10.475, 8.779, 12.219], [9.443, 6.507, 7.124], [10.539, 1.209, 10.165], [7.016, 1.648, 12.602], [1.699, 2.822, 7.96], [9.465, 6.393, 8.755], [7.808, 2.2, 5.717], [9.321, 4.124, 12.02], [7.267, 8.838, 12.46], [3.26, 8.761, 6.285], [10.175, 5.186, 11.084], [5.09, 1.649, 5.452], [9.194, 1.832, 6.494], [2.938, 1.696, 10.09], [2.708, 7.977, 11.674], [9.324, 9.931, 8.647], [8.077, 6.525, 11.21], [3.969, 6.852, 9.151], [2.619, 8.9, 7.763], [6.53, 4.688, 8.469], [9.869, 10.381, 12.332], [2.793, 5.05, 12.809], [3.077, 2.262, 8.596], [6.088, 8.315, 7.415], [6.265, 6.781, 6.925], [9.477, 6.55, 10.395], [1.626, 1.335, 12.249], [3.602, 1.123, 5.938], [3.098, 3.606, 12.012], [8.343, 5.433, 6.625], [1.749, 6.509, 8.126], [10.003, 2.663, 12.339], [9.026, 4.832, 13.457], [5.746, 3.326, 8.846], [9.219, 0.896, 9.291], [4.975, 7.713, 10.126], [5.972, 8.356, 9.048], [3.092, 10.142, 5.435], [4.138, 3.494, 8.696], [2.434, 1.02, 17.344], [1.31, 7.953, 21.165], [1.359, 9.704, 23.12], [7.303, 9.773, 19.348], [2.725, 9.702, 21.645], [10.754, 2.344, 16.139], [1.82, 8.976, 16.859], [7.974, 2.695, 21.664], [1.946, 7.977, 18.652], [6.562, 0.95, 21.175], [6.087, 2.046, 16.113], [5.354, 0.645, 17.612], [10.565, 4.446, 22.756], [2.548, 4.11, 17.268], [9.417, 9.7, 23.185], [9.473, 2.85, 17.585], [2.606, 2.65, 19.587], [9.085, 4.445, 21.377], [2.163, 0.63, 14.806], [7.973, 6.196, 21.663], [4.16, 9.7, 23.18], [9.419, 6.2, 23.185], [2.724, 2.701, 21.642], [5.592, 3.283, 17.908], [6.233, 7.809, 18.991], [7.807, 1.597, 17.407], [3.55, 8.063, 13.201], [7.977, 9.697, 21.659], [2.31, 9.729, 19.54], [5.389, 5.922, 18.857], [6.603, 2.696, 23.136], [6.558, 4.445, 21.177], [2.723, 6.202, 21.645], [3.84, 7.953, 21.361], [10.38, 4.79, 17.988], [9.088, 7.947, 21.372], [10.564, 7.948, 22.755], [6.785, 4.467, 19.0], [7.997, 4.508, 17.304], [6.559, 7.941, 21.177], [9.418, 2.695, 23.189], [10.566, 0.949, 22.754], [6.604, 6.194, 23.136], [4.6, 7.067, 14.713], [1.308, 4.451, 21.164], [6.605, 1.105, 19.042], [6.748, 0.451, 15.176], [4.593, 9.118, 15.212], [1.361, 2.702, 23.121], [0.682, 0.064, 16.072], [7.77, 2.752, 19.592], [5.307, 4.45, 22.758], [6.603, 9.698, 23.126], [1.536, 4.304, 19.015], [2.455, 6.124, 19.4], [3.842, 0.95, 21.359], [9.288, 6.257, 15.756], [5.307, 7.949, 22.758], [7.926, 6.173, 19.514], [7.523, 7.753, 17.487], [1.382, 1.018, 19.054], [3.838, 4.454, 21.361], [1.36, 6.2, 23.122], [9.147, 6.429, 17.788], [1.313, 0.955, 21.163], [5.308, 0.948, 22.756], [3.351, 6.671, 16.117], [10.632, 2.656, 19.157], [9.09, 0.948, 21.369], [7.564, 5.27, 15.106], [4.161, 2.701, 23.172], [4.161, 6.203, 23.177], [4.464, 8.438, 18.39], [7.921, 10.44, 13.576], [6.963, 3.424, 14.907], [8.155, 9.868, 16.9], [10.54, 7.619, 18.408], [2.408, 6.312, 11.874], [2.384, 2.596, 15.829], [3.565, 10.114, 13.642], [4.365, 2.596, 15.253], [10.025, 7.894, 13.474], [4.174, 5.316, 13.598], [10.301, 0.366, 17.897], [1.584, 4.763, 13.869], [9.5, 10.168, 15.14], [10.614, 6.096, 14.163], [4.302, 5.158, 17.197], [5.868, 5.877, 15.932], [5.294, 3.228, 13.228], [3.82, 9.862, 16.98]]}, "run_times": ["melt and quench of 2 cells with the learned potential PET-MAD, 64 runs (163 atoms): 2,152 to 5,158 s each on 4 vCPUs (AMD EPYC, Intel Xeon).", "r²SCAN relaxation, 127 runs (163 atoms): 127 to 1,056 s each on 16 vCPUs (AMD EPYC, Intel Xeon).", "HSE06 single point, 4 runs (163 atoms): 449 to 488 s each on 16 vCPUs (AMD EPYC)."]}